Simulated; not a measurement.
{"formula": "HgCd3Te4", "space_group": "P-4m2", "property": "Seebeck coefficient against doping and temperature", "of": {"carriers": "electrons"}, "method": {"name": "Boltzmann equation at a constant relaxation time, on HSE06's bands with spin–orbit coupling, as our own script fitted them to its levels and r²SCAN's", "program": "The DFT code and BoltzTraP2 26.3.1", "known_error": "In our tests on 16 doped crystals with gaps under 1 eV in r²SCAN, it missed 66 measured coefficients by 20 μV/K in the median, and nine in ten by under 70. Our checks add no k-points between the lines that a note describes, so a value can occasionally be off by several times what they show, above all where many bands cross near an edge, as in a supercell."}, "notes": ["Each mass is that of one parabolic band with as many electrons and the same conductivity or Seebeck coefficient.", "The values without an axis are for grains of all orientations side by side.", "While one sign of carrier conducts, the coefficient depends on how the relaxation time changes with energy, and not on its length. The second set of values has scattering in proportion to the density of states, which in doped crystals missed measurements by more, nearly always falling short, and sometimes had the wrong sign.", "The highest power factor is sought among the dopings of 10¹⁷ to 10²¹ per cm³ that give the coefficient the carriers' own sign, and leave the Fermi level within 0.5 eV of the gap.", "Doping only moves the Fermi level in the static crystal's bands, which is crude at 10²¹ per cm³. Phonon drag and polarons are left out, and whether the crystal can be so doped or so heated isn't calculated.", "The remaining notes are on the crystal's structure and ground state.", "The ground state's two gaps alone don't show whether spin–orbit coupling has inverted the bands.", "Without spin–orbit coupling, a narrow gap in r²SCAN+rVV10 of a compound of Sb, Te, Hg or Tl can be too wide as well as too narrow.", "With spin–orbit coupling a gap in r²SCAN+rVV10 is usually too narrow, unless the bands are inverted, so it needn't be nearer the real one than the gap without."], "caution": "Some of these results are doubtful; see the notes after them.", "structure": {"cell": {"a": 4.611, "c": 13.03}, "sites": [["Hg", "1a", 0, 0, 0], ["Cd", "1d", 0, 0, 0.5], ["Cd", "2f", 0.5, 0.5, 0.2501], ["Te", "2g", 0, 0.5, 0.1256], ["Te", "2g", 0, 0.5, 0.625]], "relaxed_in": "r²SCAN+rVV10", "starting_structure": "a calculated one from the Alexandria database"}, "values": {"net_doping_per_cm3": [1e+18, 1e+19, 1e+20, 1e+21], "seebeck_coefficient_microvolt_per_K": {"300 K": [-172, -54, null, null], "600 K": [-261, -105, null, null], "900 K": [-318, -148, null, null]}, "seebeck_coefficient_with_scattering_by_density_of_states_microvolt_per_K": {"300 K": [-123, -21, null, null], "600 K": [-200, -50, null, null], "900 K": [-250, -81, null, null]}, "seebeck_coefficient_by_axis_microvolt_per_K": {"a": {"300 K": [-172, -54, null, null], "600 K": [-261, -105, null, null], "900 K": [-318, -149, null, null]}, "c": {"300 K": [-173, -54, null, null], "600 K": [-261, -105, null, null], "900 K": [-318, -148, null, null]}}, "conductivity_over_relaxation_time_1e18_per_ohm_m_s": {"300 K": [0.33, 2.6, null, null], "600 K": [0.3, 2.5, null, null], "900 K": [0.27, 2.3, null, null]}, "conductivity_over_relaxation_time_by_axis_1e18_per_ohm_m_s": {"a": {"300 K": [0.34, 2.7, null, null], "600 K": [0.3, 2.5, null, null], "900 K": [0.27, 2.3, null, null]}, "c": {"300 K": [0.33, 2.6, null, null], "600 K": [0.29, 2.5, null, null], "900 K": [0.26, 2.3, null, null]}}, "undoped_seebeck_coefficient_microvolt_per_K": {"600 K": -500, "900 K": -330}, "undoped_seebeck_coefficient_with_scattering_by_density_of_states_microvolt_per_K": {"600 K": -696, "900 K": -460}, "undoped_seebeck_coefficient_by_axis_microvolt_per_K": {"a": {"600 K": -497, "900 K": -323}, "c": {"600 K": -507, "900 K": -346}}, "undoped_conductivity_over_relaxation_time_1e18_per_ohm_m_s": {"600 K": 0.00092, "900 K": 0.025}, "undoped_conductivity_over_relaxation_time_by_axis_1e18_per_ohm_m_s": {"a": {"600 K": 0.00093, "900 K": 0.025}, "c": {"600 K": 0.0009, "900 K": 0.024}}, "undoped_carriers_of_each_sign_per_cm3": {"600 K": 2600000000000000.0, "900 K": 7.7e+16}, "fermi_level_above_the_conduction_band_bottom_eV": {"300 K": [0.03, 0.19, null, null], "600 K": [-0.02, 0.17, null, null], "900 K": [-0.09, 0.14, null, null]}, "conductivity_mass_in_electron_masses": {"300 K": [0.084, 0.11, null, null], "600 K": [0.095, 0.11, null, null], "900 K": [0.11, 0.12, null, null]}, "seebeck_mass_in_electron_masses": {"300 K": [0.075, 0.085, null, null], "600 K": [0.08, 0.088, null, null], "900 K": [0.086, 0.093, null, null]}, "highest_power_factor_over_relaxation_time_1e10_W_per_m_K2_s": {"300 K": 1.0, "600 K": 2.8, "900 K": 5.1}, "doping_at_that_power_factor_per_cm3": {"300 K": 2e+18, "600 K": 6e+18, "900 K": 1e+19}, "seebeck_coefficient_at_that_power_factor_microvolt_per_K": {"300 K": -136, "600 K": -134, "900 K": -132}, "gap_of_these_bands_eV": 0.84}, "ground_state": {"method": "r²SCAN+rVV10", "program": "dft", "energy_above_hull_meV_per_atom": 3, "magnetic_order": "none"}, "notes_on_the_results": {"notes": ["The bands are r²SCAN's, corrected by a fit to HSE06's own levels at 36 k-points. Near the edges the fit misses a point that is left out of it by about 2 meV, on average.", "The bands have a gap of 0.84 eV, against a gap of 0.49 eV in r²SCAN with spin–orbit coupling.", "The sums count the calculated bands' states within 1.2 eV of the band edges, with BoltzTraP2's limit on the Fermi function's argument (fd._FD_XMAX) set to 60. For the second set, our script finds the mean squared velocity at each energy in bins of 0.005 meV, on up to eight randomly shifted k-meshes.", "BoltzTraP2 interpolated the bands from 320 k-points that symmetry leaves distinct, and misses further points near the edges by about 1 meV. The crystal's lattice planes lie up to 13.0 Å apart, so each k-point near a band edge was put on a line of 16 across the zone, at right angles to those planes. As a check, the sums were repeated with lines of half as many, and with a Fourier series that is smoother from one line to the next, each time with other random shifts. That changes the given tables of Seebeck coefficients and conductivities by 1% or less, with a coefficient's size taken as at least 86 μV/K and at most 500.", "The undoped values hang on the gap, and the coefficient above all on the assumption that electrons and holes have the same relaxation time. At 600 and 900 K they hold only for a perfect crystal, since a real one's defects can outnumber so few carriers. At 300 K so few carriers cross the gap that they aren't given.", "A null Seebeck coefficient at one doping is where the Fermi level would lie over 0.5 eV beyond the gap, which wasn't calculated."]}, "run_times": {"this_property": ["r²SCAN single point, 2 runs (8 atoms): 8 s (32 k-points) and 12 s (128 k-points) on 4 vCPUs (AMD EPYC).", "r²SCAN single point with band energies, 2 runs (8 atoms, 100 k-points): 11 s (bands at 3 k-points) and 29 s (bands at 63 k-points) on 4 vCPUs (AMD EPYC).", "r²SCAN+SOC single point with band energies, 9 runs (8 atoms, 100 k-points): from 15 s (bands at 6 k-points) to 45 s (bands at 74 k-points) on 16 vCPUs, summing to 4.5 min.", "Gaussian-process model of a hybrid's correction to the bands, 3 runs: 1 to 2 s each on 4 vCPUs (AMD EPYC), summing to 5 s.", "HSE06+SOC single point with band energies, 2 runs (8 atoms, 16 k-points, light settings): 3.9 min (bands at 12 k-points) and 6.3 min (bands at 18 k-points) on 16 vCPUs (AMD EPYC).", "BoltzTraP2, band interpolation and Boltzmann transport, 3 runs (8 atoms, 10 bands): from 13 s to 17 s (both of those: 320 irreducible k-points) on 4 vCPUs (AMD EPYC), summing to 44 s.", "Together these used 4.1 vCPU-hours."]}}